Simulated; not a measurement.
{"formula": "Fe2TiO5", "space_group": "C2/c", "property": "surface energy and band edges", "of": {"face": "(1 1 -2)", "termination": "O, with O at 0.58 Å beneath it as cut"}, "method": {"name": "r²SCAN+U (U = 2.5 eV on Fe and 1.4 eV on Ti) on a slab, with HSE06 for the band edges that are marked so", "program": "dft", "known_error": "Magnets with a gap are untested, and on ten faces of other crystals ionisation energies were on average 0.8 eV too low in r²SCAN and 0.4 eV off in HSE06, and up to 1.7 and 1.1 too low. No slab in those tests had a U."}, "notes": ["The slab was started in the crystal's magnetic order, and no other was tried at the face.", "The band edges are the crystal's own, and leave out the face's states in the gap.", "The moments are sizes, for each element's outermost atoms, however deep those lie. Each is within a sphere whose radius is about 0.4 of its atom's shortest bond, so a change in that bond at the face changes the value by that alone.", "The cut isn't flat, but goes round some atoms.", "The cut breaks 13.8 Fe–O (1.93 to 2.26 Å) and 3.4 Ti–O (2.00 Å) bonds per nm², for the two new faces together.", "With a U, the d or f electrons at a face may have several states, and no other was sought.", "The slab is bare and stoichiometric. A learned potential (PET-OMat) chose its cut and starting positions, from which r²SCAN+U relaxed it, with its middle held. A reconstruction may have been missed.", "The remaining notes are on the crystal's structure and ground state.", "A real form can lie above another if it is made at high pressure or temperature. DFT can also misrank two forms, as r²SCAN puts rutile above anatase, and hcp Co above bcc.", "In our tests on oxides, the gap in r²SCAN with a U missed measured ones by 0.5 eV on average, and was about as often too wide as too narrow.", "r²SCAN+U can choose the wrong magnetic order, or give one to a crystal that really has none."], "values": {"surface_energy_J_per_m2": 1.06, "ionisation_energy_eV": 7.38, "electron_affinity_eV": 4.89, "ionisation_energy_hse06_eV": 8.08, "electron_affinity_hse06_eV": 4.66, "gap_at_face_eV": 2.04, "filled_surface_states_above_valence_top_eV": 0.45, "tensile_surface_stress_averaged_over_directions_N_per_m": 0.9, "outer_atoms_move_out_from_slab_middle_A": {"O": -0.1}, "moment_within_spheres_of_topmost_atoms_μB": {"Fe": 3.73}, "their_moment_within_spheres_in_the_crystal_μB": {"Fe": 3.84}}, "structure": {"cell": {"a": 10.143, "b": 5.028, "c": 7.053, "beta": 111.07}, "sites": [["Fe", "8f", 0.1353, 0.4954, 0.2282], ["Ti", "4a", 0, 0, 0], ["O", "4e", 0, 0.8135, 0.25], ["O", "8f", 0.0823, 0.3333, 0.4505], ["O", "8f", 0.1849, 0.1523, 0.1503]], "relaxed_in": "r²SCAN+U (U = 2.5 eV on Fe and 1.4 eV on Ti)", "starting_structure": "a calculated one from the Materials Project", "slab": {"atoms": 192, "thickness_A": 17.3, "surface_cell": {"a": 11.25, "b": 11.32, "gamma": 114.0}}}, "ground_state": {"method": "r²SCAN+U", "program": "dft", "energy_above_hull_meV_per_atom": 32, "magnetic_order": "antiferromagnetic"}, "notes_on_the_results": {"notes": ["The remaining notes are on the crystal's structure and ground state.", "Another structure of this formula, one from the Materials Project in space group Cmc2_1, lies 13 meV per atom below the crystal."]}, "run_times": {"this_property": ["The learned potential PET-OMat, first guess at the structure, which DFT may not use (32 atoms): 7 s on 4 vCPUs (Intel Xeon).", "The learned potential PET-OMat, screening and relaxations of candidate slabs, 4 runs: from 67 s (at most 96 atoms, 1 face) to 17 min (at most 200 atoms, 7 faces) on 16 vCPUs (AMD EPYC), summing to 27 min.", "r²SCAN+U relaxation in a fixed cell, 6 runs (spin-polarised, cell with vacuum): from 71 s (64 atoms, 12 k-points, 6 steps) to 6.4 min (192 atoms, 4 k-points, 5 steps) on 16 vCPUs (AMD EPYC), summing to 20 min.", "r²SCAN+U single point, 13 runs (spin-polarised): from 14 s (32 atoms, 36 k-points) to 5.0 min (192 atoms, 4 k-points, cell with vacuum) on 16 vCPUs (AMD EPYC), summing to 19 min.", "r²SCAN+U single point with band energies, 4 runs (spin-polarised): from 12 s (32 atoms, 24 k-points, bands at 1 k-point) to 9.9 min (192 atoms, 4 k-points, bands at 14 k-points, cell with vacuum) on 16 vCPUs (AMD EPYC), summing to 18 min.", "HSE06 single point with band energies (32 atoms, 24 k-points, bands at 4 k-points, spin-polarised): 1.7 min on 16 vCPUs (AMD EPYC).", "HSE06 single point (128 atoms, 4 k-points, spin-polarised, cell with vacuum): 5.4 h on 32 vCPUs (Intel Xeon).", "HSE06 single point (64 atoms, 6 k-points, spin-polarised, cell with vacuum): 58 min on 16 vCPUs (AMD EPYC).", "HSE06 single point, unfinished (64 atoms, 6 k-points, spin-polarised, cell with vacuum): 5.0 h on 16 vCPUs (AMD EPYC).", "Together these used 292 vCPU-hours.", "These runs were for 3 cuts of its faces together."]}}